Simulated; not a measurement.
{"reaction": "[Zn(H₂O)₆]²⁺ + CH₅N ⇌ [Zn(CH₅N)(H₂O)₅]²⁺ + H₂O", "what": "Binding of CH₅N, to give Zn(II) with 1 × methylamine, at a net charge of +2", "ligand": {"name": "methylamine", "as_a_neutral_molecule": "CH₅N", "SMILES_without_its_movable_protons,_and_with_its_donors_numbered": "C[NH2:1]"}, "about": "An equilibrium in water at 25 °C and infinite dilution, of the sort that decides what wet etches, cleans and polishes dissolve and keep in solution. A complex here has one central atom, and is given in its lowest form found, with whatever number of bound waters that has. Ions and ligands are crossed to fill series, so many of these species would really precipitate, polymerise or react further, or form too slowly to be seen, and none of that is considered.", "series": ["Binding of CH₅N, to give M(II) with 1 × methylamine, at a net charge of +2", "Binding of L, with a charge of 0, to give Zn(II) with 1 × L, at a net charge of +2", "Binding of CH₅N, to give Zn(II) with n × methylamine, at a net charge of +2"], "method": {"solvent": "There are two models of the water, both inside a continuum. The fuller one gives each solute 12 explicit outer waters, beyond any that are bound to its centre. The other has no outer waters. The continuum has no hydrogen bonds, and hydrates small or highly charged ions too weakly, so without outer waters a reaction that neutralises charge is often too favourable by many powers of ten.", "structures": "The learned potential OrbMol-v2, with a cheap continuum and corrections from DFT, searched the number of bound waters, the donors, the protons' places, the shape and the conformation. The lowest forms were then relaxed in B3LYP-D4 by PySCF, in C-PCM water with SMD's radii, with def2-SVP on H to F, def2-TZVP on heavier atoms (less the main groups' f functions), and diffuse functions on N, chalcogens and halogens. They were ranked by their free energy in ωB97M-V, the main method, less 8 kJ/mol for each bound water, which is our estimate of its gain from outer waters. The lowest was given outer waters, as were any close second and any likely form with one or two more bound waters, which may last only among outer ones. The lowest of those was then taken, by that method and the potential's vibrations, or by DFT's own where those were in doubt. It's used in every method. The model with no outer waters uses the form from which that cluster was begun, which needn't be its own lowest. Except under its clusters, a species is described below as it is with no outer waters.", "outer_waters": "The learned potential searched about 250 arrangements of the outer waters on that form, and B3LYP-D4 relaxed the whole of the likeliest cluster in which the solute keeps its protons and ligands. Its vibrations are from one-sided differences of DFT's forces, less the potential's estimate of their anharmonic error. A solute X has the chemical potential of X(H₂O)₁₂, less that of (H₂O)₁₂ at a twelfth of the liquid's concentration. One minimum so stands for the liquid's many arrangements. Bound waters may come off as it relaxes, which leaves more than 12 outer ones, and those further ones are subtracted at water's own chemical potential. The solute's conformation isn't searched again among the waters, so it may keep an inner hydrogen bond that they would really open. A free ligand, or an ion with only water's ligands, usually has the mean of two or three independent searches. Any CCSD(T) value with outer waters is ωB97M-V's, plus what CCSD(T) changes in the reaction without them, in which each proton is for this counted as H₃O⁺ less H₂O. There is none if a species has another form among the waters.", "free_energies": "All methods share the terms for nuclear motion: a rigid rotor with B3LYP-D4's unscaled harmonic vibrations, from differences of its forces, with Grimme's free-rotor entropy for modes under about 100 cm⁻¹. Small imaginary wavenumbers, which waters' nearly free turns often give, count as real. The terms include the spin's multiplicity and the symmetry number, which for a complex and its clusters is that of its donors on the nearest ideal polyhedron, halved if it's chiral and its ligand isn't. A linear complex has the whole molecule's, if that is larger. Other forms, conformers and orbital degeneracy aren't counted. Solutes are at 1 mol/L, and water is the pure liquid.", "energies": "Final energies are single points by PySCF, in the def2-TZVPD basis with density fitting, in SMD's continuum of water at 25 °C, with SMD18's radii for Br and I and at least 2 Å for each metal. Elements past Kr have def2's scalar-relativistic core potentials, and there is no other relativity, no spin–orbit coupling and no counterpoise correction. The second continuum is C-PCM, with 1.2 times the van der Waals radii (1.32 Å for H, and at least 2.4 Å for metals) and no surface tensions. The values in a vacuum are on the same structures. There most ions with two or more negative charges don't bind their last electrons, which only the basis holds in. CCSD(T) is a composite estimate of its basis limit in a vacuum, with ωB97M-V's solvation energy added: Hartree–Fock in quadruple zeta, MP2's correlation extrapolated from triple and quadruple zeta (both by PySCF), and Psi4's DLPNO-CCSD(T) less its local MP2 in triple zeta, with its normal cut-offs, but for a tight one on pairs and looser ones on triples. The bases are jun-cc-pV(n+d)Z for H, B to F and Al to Cl, cc-pwCVnZ for the d block, and aug-cc-pwCVnZ less its highest diffuse shell for the heavier p block, with core potentials from Cu on. The d block's outer cores and the heavier p block's d shells are correlated, and other cores are frozen. On 14 small reactions of ours, the local approximation was 0.014 eV (0.6% of their mean size) from canonical CCSD(T) on average, and at most 0.04 eV (3%), and bound every complex a little too weakly.", "water": "With outer waters, a water molecule's chemical potential is the step from (H₂O)₁₂ to (H₂O)₁₃, by the means of about 16 searches of each. Without them, it's that of one molecule in the continuum, at 55.34 mol/L.", "properties": "Charges, spins and Wiberg's bond orders are of ωB97M-V's orbitals in SMD, in intrinsic atomic orbitals that are built on the free atoms' Hartree–Fock orbitals. The frontier levels are that calculation's too, where the lowest empty one is often a diffuse state, and the dipole is about the centre of mass.", "tests": "Of 464 species that were searched again with twice the starts, 13 came out over 14 kJ/mol lower with outer waters, which is 2.5 powers of ten in a constant, and 13 as much higher. The largest fall was 25 kJ/mol. Of 925 searches of outer waters on ions that had several, 1 ended over 25 kJ/mol above their middle one, or the lower of two. Such a stray is left out, but wouldn't be noticed in a complex with a ligand, which nearly always has only one. In 189 reactions with no outer waters, ωB97M-V/def2-QZVPPD was 2.9 kJ/mol from the main method on average (4.2% of their free energies' mean size). In 189 reactions with no outer waters, ωB97M-V by Psi4 was 0.9 kJ/mol from the main method on average (1.3% of their free energies' mean size).", "runs": "The runs below include those on rival forms, whose warnings needn't apply to the forms that are used."}, "results": [{"model": "with 12 outer waters", "equation": "[Zn(H₂O)₆]²⁺ + CH₅N ⇌ [Zn(CH₅N)(H₂O)₅]²⁺ + H₂O", "known_error": "Against 553 binding constants that were measured, or follow from measured constants, ωB97M-V's values with 12 outer waters were 2.5 powers of ten off on average (50% of their mean size), with a mean error of +1.8. The other methods' average misses were: PBE0-D3(BJ) 3.3, r²SCAN-D4 2.9, CCSD(T) 2.5 (on 131). Between like-charged cases that differ only in the ion or the ligand, the 2741 changes were off by 67% of their measured mean size, and 92% of the 1754 of a power of ten or more had the right sign. Within one oxidation state, the 2708 changes were off by 67% of their measured mean size, and 92% of the 1736 of a power of ten or more had the right sign. The check of ωB97M-V, whose marks were 2 powers of ten, 50% and 85%, was missed. For the 270 with a ligand that we class, like this one, as binding by one donor, the mean error was +0.3, with a standard deviation of 1.9. For the 78 with this case's charges, the mean error was +2.4, with a standard deviation of 1.8. For the 45 with this ion, the mean error was +2.7, with a standard deviation of 2.1. For the 2 with this ligand, the mean error was +2.9.", "scatter": "Independent searches of one solute's outer waters scatter by about 6 kJ/mol, which here is a standard deviation of about 1.3 in the value.", "log₁₀ K of binding": {"ωB97M-V": 4.2, "PBE0-D3(BJ)": 4.1, "r²SCAN-D4": 3.3, "CCSD(T)": 4.5}, "agreement": "The 4 methods agree in sign, and span 1.2, or 29% of ωB97M-V's value. They share the structures and the model of the water, whose errors aren't in that spread."}, {"model": "with no outer waters", "equation": "[Zn(H₂O)₆]²⁺ + CH₅N ⇌ [Zn(CH₅N)(H₂O)₅]²⁺ + H₂O", "known_error": "Against 553 binding constants that were measured, or follow from measured constants, ωB97M-V's values with no outer waters were 9.3 powers of ten off on average (185% of their mean size), with a mean error of +9.3. The other methods' average misses were: PBE0-D3(BJ) 10.0, r²SCAN-D4 10.1, LC-ωPBE-D3(BJ) 10.4, CCSD(T) 9.1 (on 188). Between like-charged cases that differ only in the ion or the ligand, the 2741 changes were off by 121% of their measured mean size, and 93% of the 1754 of a power of ten or more had the right sign. Within one oxidation state, the 2708 changes were off by 120% of their measured mean size, and 93% of the 1736 of a power of ten or more had the right sign. The check of ωB97M-V, whose marks were 2 powers of ten, 50% and 85%, was missed. For the 270 with a ligand that we class, like this one, as binding by one donor, the mean error was +6.9, with a standard deviation of 5.1. For the 78 with this case's charges, the mean error was +4.3, with a standard deviation of 3.5. For the 45 with this ion, the mean error was +8.0, with a standard deviation of 5.3. For the 2 with this ligand, the mean error was +3.0.", "log₁₀ K of binding": {"ωB97M-V": 3.5, "PBE0-D3(BJ)": 4.0, "r²SCAN-D4": 3.5, "LC-ωPBE-D3(BJ)": 4.4, "CCSD(T)": 3.8}, "agreement": "The 5 methods agree in sign, and span 0.9, or 26% of ωB97M-V's value. They share the structures and the model of the water, whose errors aren't in that spread.", "in_another_continuum": {"ωB97M-V in C-PCM": 4.3}}], "free_energy's_parts_kJ_per_mol": {"ωB97M-V energy in a vacuum": -65.6, "ωB97M-V SMD solvation": 24.2, "B3LYP-D4 nuclear motion, with spin and symmetry": 21.5, "total with no outer waters": -19.8, "ωB97M-V change to the model with outer waters": -4.0, "total with 12 outer waters": -23.9}, "species": [{"species": "[Zn(H₂O)₆]²⁺", "spin": "singlet", "coordination_number": 6, "shape": "octahedral", "bonds_to_the_centre": [{"donor": "H₂O", "B3LYP-D4_lengths_Å": [2.12, 2.12, 2.121, 2.125, 2.128, 2.128], "ωB97M-V_bond_orders": [0.11, 0.11, 0.11, 0.11, 0.11, 0.11]}], "ωB97M-V_charges_e": {"Zn": 1.58, "H₂O, on average": 0.07}, "most_positive_proton": {"on": "O", "ωB97M-V_charge_e": 0.436, "B3LYP-D4_bond_length_Å": 0.971}, "ωB97M-V_levels_eV": {"highest filled": -12.048, "lowest empty": 0.319}, "ωB97M-V_dipole_D": 6.14, "ωB97M-V_SMD_solvation_energy_kJ_per_mol": -912.2, "CCSD_T1_diagnostic": 0.0096, "B3LYP-D4_zero_point_energy_kJ_per_mol": 382.4, "B3LYP-D4_symmetric_stretch_of_the_bonds_to_the_centre_cm⁻¹": 347, "symmetry_number": 24, "searched": {"relaxations by the learned potential": 264, "constitutions ranked by DFT": 9, "forms that DFT began to relax": 6}, "other_forms": [{"form": "[Zn(H₂O)₅]²⁺", "spin": "singlet", "shape": "trigonal bipyramidal", "donors": {"H₂O": 5}, "free_energy_above_it_with_no_outer_waters_kJ_per_mol": {"ωB97M-V": 15.4, "PBE0-D3(BJ)": 12.4, "r²SCAN-D4": 18.5, "LC-ωPBE-D3(BJ)": 10.0}}], "its_clusters_with_outer_waters": [{"hydrogen_bonds_given_to_the_outer_waters": 12, "hydrogen_bonds_taken_from_them": 5, "ωB97M-V_charge_on_them_e": 0.56, "B3LYP-D4_bonds_to_the_centre_Å": {"H₂O": [2.102, 2.126, 2.15, 2.161, 2.169, 2.171]}, "ωB97M-V_chemical_potential_less_that_with_no_outer_waters_kJ_per_mol": -14.2}, {"hydrogen_bonds_given_to_the_outer_waters": 12, "hydrogen_bonds_taken_from_them": 5, "ωB97M-V_charge_on_them_e": 0.54, "B3LYP-D4_bonds_to_the_centre_Å": {"H₂O": [2.125, 2.137, 2.139, 2.141, 2.162, 2.184]}, "ωB97M-V_chemical_potential_less_that_with_no_outer_waters_kJ_per_mol": -15.3}, {"hydrogen_bonds_given_to_the_outer_waters": 11, "hydrogen_bonds_taken_from_them": 4, "ωB97M-V_charge_on_them_e": 0.56, "B3LYP-D4_bonds_to_the_centre_Å": {"H₂O": [2.119, 2.123, 2.126, 2.138, 2.162, 2.198]}, "ωB97M-V_chemical_potential_less_that_with_no_outer_waters_kJ_per_mol": -17.9}]}, {"species": "CH₅N", "spin": "singlet", "most_positive_proton": {"on": "N", "ωB97M-V_charge_e": 0.294, "B3LYP-D4_bond_length_Å": 1.022}, "ωB97M-V_most_negative_donor's_charge_e": -0.73, "ωB97M-V_levels_eV": {"highest filled": -9.312, "lowest empty": 1.459}, "ωB97M-V_dipole_D": 1.86, "ωB97M-V_SMD_solvation_energy_kJ_per_mol": -15.6, "CCSD_T1_diagnostic": 0.0084, "B3LYP-D4_zero_point_energy_kJ_per_mol": 166.5, "symmetry_number": 1, "searched": {"relaxations by the learned potential": 88, "constitutions ranked by DFT": 1, "forms that DFT began to relax": 2}, "its_clusters_with_outer_waters": [{"hydrogen_bonds_given_to_the_outer_waters": 1, "hydrogen_bonds_taken_from_them": 1, "ωB97M-V_charge_on_them_e": -0.14, "ωB97M-V_chemical_potential_less_that_with_no_outer_waters_kJ_per_mol": 17.2}, {"hydrogen_bonds_given_to_the_outer_waters": 1, "hydrogen_bonds_taken_from_them": 1, "ωB97M-V_charge_on_them_e": -0.12, "ωB97M-V_chemical_potential_less_that_with_no_outer_waters_kJ_per_mol": 16.0}, {"hydrogen_bonds_given_to_the_outer_waters": 0, "hydrogen_bonds_taken_from_them": 1, "ωB97M-V_charge_on_them_e": -0.13, "ωB97M-V_chemical_potential_less_that_with_no_outer_waters_kJ_per_mol": 8.6}]}, {"species": "[Zn(CH₅N)(H₂O)₅]²⁺", "spin": "singlet", "coordination_number": 6, "shape": "octahedral", "opposite_each_other": ["H₂O and H₂O", "H₂O and H₂O", "H₂O and amine N of CH₅N"], "bonds_to_the_centre": [{"donor": "amine N of CH₅N", "B3LYP-D4_lengths_Å": [2.086], "ωB97M-V_bond_orders": [0.19]}, {"donor": "H₂O", "B3LYP-D4_lengths_Å": [2.15, 2.157, 2.159, 2.159, 2.178], "ωB97M-V_bond_orders": [0.11, 0.1, 0.1, 0.1, 0.1]}], "ωB97M-V_charges_e": {"Zn": 1.56, "CH₅N": 0.12, "H₂O, on average": 0.06}, "most_positive_proton": {"on": "O", "ωB97M-V_charge_e": 0.433, "B3LYP-D4_bond_length_Å": 0.971}, "ωB97M-V_levels_eV": {"highest filled": -10.765, "lowest empty": 0.383}, "ωB97M-V_dipole_D": 4.84, "ωB97M-V_SMD_solvation_energy_kJ_per_mol": -872.7, "CCSD_T1_diagnostic": 0.0095, "B3LYP-D4_zero_point_energy_kJ_per_mol": 496.4, "symmetry_number": 4, "searched": {"relaxations by the learned potential": 132, "constitutions ranked by DFT": 4, "forms that DFT began to relax": 6}, "other_forms": [{"form": "[Zn(CH₅N)(H₂O)₄]²⁺", "spin": "singlet", "shape": "trigonal bipyramidal", "donors": {"amine N of CH₅N": 1, "H₂O": 4}, "free_energy_above_it_with_no_outer_waters_kJ_per_mol": {"ωB97M-V": 3.9, "PBE0-D3(BJ)": 0.6, "r²SCAN-D4": 6.2, "LC-ωPBE-D3(BJ)": -2.4}}, {"form": "[Zn(CH₅N)(H₂O)₃]²⁺", "spin": "singlet", "shape": "tetrahedral", "donors": {"amine N of CH₅N": 1, "H₂O": 3}, "free_energy_above_it_with_no_outer_waters_kJ_per_mol": {"ωB97M-V": 16.2, "PBE0-D3(BJ)": 10.0, "r²SCAN-D4": 22.6, "LC-ωPBE-D3(BJ)": 4.4}}], "B3LYP-D4_harmonic_wavenumbers_cm⁻¹": "31 66 80 83 90 97 111 120 123 127 135 138 146 151 189 199 225 233 239 282 290 326 382 390 402 404 414 447 530 539 553 557 561 600 1008 1031 1045 1237 1332 1434 1455 1467 1571 1580 1582 1582 1585 1591 3043 3131 3156 3472 3535 3749 3751 3752 3753 3755 3826 3827 3828 3829 3830", "B3LYP-D4_atoms_Å": "Zn 0.000 0.000 0.000; C -2.591 0.314 -1.610; N -2.044 -0.226 -0.348; H -2.403 1.395 -1.655; H -2.084 -0.162 -2.460; H -3.674 0.135 -1.693; H -2.537 0.196 0.444; H -2.252 -1.227 -0.287; O -0.257 1.890 1.012; O 2.103 0.135 0.424; O 0.519 1.115 -1.772; O 0.511 -1.806 -1.065; O -0.075 -1.084 1.888; H 0.506 2.168 1.544; H -1.020 1.943 1.611; H 2.319 0.155 1.371; H 2.541 0.912 0.041; H 0.409 0.608 -2.593; H -0.018 1.915 -1.897; H -0.102 -2.550 -0.950; H 1.388 -2.159 -0.843; H -0.792 -0.811 2.484; H -0.186 -2.043 1.782", "forms_compared_with_outer_waters": {"about": "Each is from its own search, and as DFT left it. Their free energies are by ωB97M-V and the learned potential's vibrations, and are unsure by about 10 kJ/mol. ", "forms": [{"form": "[Zn(CH₅N)(H₂O)₅]²⁺", "spin": "singlet", "shape": "octahedral", "donors": {"amine N of CH₅N": 1, "H₂O": 5}, "free_energy_kJ_per_mol": 0}, {"form": "[Zn(CH₅N)(H₂O)₄]²⁺", "spin": "singlet", "shape": "trigonal bipyramidal", "donors": {"amine N of CH₅N": 1, "H₂O": 4}, "free_energy_kJ_per_mol": 9}]}, "its_clusters_with_outer_waters": [{"hydrogen_bonds_given_to_the_outer_waters": 10, "hydrogen_bonds_taken_from_them": 4, "ωB97M-V_charge_on_them_e": 0.48, "B3LYP-D4_bonds_to_the_centre_Å": {"amine N of CH₅N": [2.116], "H₂O": [2.144, 2.166, 2.173, 2.174, 2.203]}, "ωB97M-V_chemical_potential_less_that_with_no_outer_waters_kJ_per_mol": -14.9}], "the_first_cluster's_B3LYP-D4_atoms_Å": "Zn 0.000 0.000 0.000; C -2.475 -0.210 -1.891; N -2.054 -0.166 -0.478; H -2.151 0.707 -2.400; H -2.002 -1.067 -2.387; H -3.568 -0.303 -1.991; H -2.528 0.608 -0.007; H -2.377 -1.010 -0.001; O -0.442 1.719 1.241; O 2.098 0.075 0.565; O 0.437 1.495 -1.558; O 0.511 -1.555 -1.429; O -0.280 -1.410 1.591; H 0.334 2.262 1.521; H -0.970 1.532 2.062; H 2.232 0.252 1.533; H 2.535 0.836 0.120; H 0.433 1.074 -2.453; H -0.289 2.164 -1.532; H -0.123 -2.321 -1.329; H 1.393 -1.930 -1.210; H -0.044 -1.120 2.503; H 0.156 -2.284 1.459; O 2.871 -2.395 -0.258; H 2.824 -1.481 0.114; H 3.776 -2.525 -0.579; O -1.072 -3.636 -0.897; H -1.077 -4.348 -1.577; H -0.458 -3.938 -0.195; O -1.833 1.089 3.465; H -1.111 0.549 3.866; H -1.973 1.827 4.077; O 0.328 -0.446 4.080; H 1.166 0.043 3.867; H 0.520 -1.017 4.839; O 0.494 -0.106 -3.759; H 1.356 -0.143 -4.199; H 0.535 -0.787 -3.046; O 4.978 0.605 4.205; H 5.169 1.254 4.901; H 5.690 0.729 3.557; O -1.587 3.174 -0.814; H -1.382 4.119 -0.752; H -1.306 2.791 0.049; O 1.798 3.191 1.842; H 1.737 4.134 2.057; H 2.243 3.129 0.963; O 2.767 2.476 -0.611; H 3.446 2.782 -1.229; H 1.959 2.271 -1.144; O 2.464 0.859 3.132; H 2.312 1.795 2.873; H 3.375 0.808 3.511; O 0.935 -3.823 1.048; H 1.217 -4.412 1.763; H 1.758 -3.471 0.634; O -1.180 -5.607 -2.859; H -1.328 -5.213 -3.734; H -0.351 -6.103 -2.957"}], "run_times": ["a search by a learned potential (OrbMol-v2, with a cheap continuum), with single points by B3LYP-D4 in C-PCM water in PySCF, 3 runs (3 to 22 atoms): 18 to 226 s each on 8 vCPUs (AMD EPYC).", "relaxation of the likeliest forms by B3LYP-D4 in C-PCM water, in PySCF, 2 runs (19 to 23 atoms): 412 to 517 s each on 8 vCPUs (AMD EPYC).", "a search by a learned potential (OrbMol-v2, with a cheap continuum), with single points and forces by B3LYP-D4 in C-PCM water in PySCF, 2 runs (19 to 23 atoms): 164 to 294 s each on 8 vCPUs (AMD EPYC).", "relaxation of the likeliest forms by B3LYP-D4 in C-PCM water, in PySCF, 2 runs (3 to 7 atoms): 17 to 32 s each on 4 vCPUs (AMD EPYC).", "vibrations by B3LYP-D4 in C-PCM water, in PySCF, 2 runs (3 to 7 atoms): 5 to 25 s each on 4 vCPUs (AMD EPYC).", "def2-TZVPD single points in PySCF, in four functionals in SMD water, and in ωB97M-V also in C-PCM and a vacuum, 9 runs (3 to 23 atoms): 11 to 616 s each on 4 vCPUs (AMD EPYC, Intel Xeon).", "vibrations by B3LYP-D4 in C-PCM water, in PySCF, 5 runs (16 to 23 atoms): 155 to 439 s each on 16 vCPUs (AMD EPYC).", "a search of outer waters by a learned potential (OrbMol-v2, with a cheap continuum), 8 runs (43 to 59 atoms): 569 to 1,092 s each on 32 vCPUs (AMD EPYC, Intel Xeon).", "relaxation with outer waters by B3LYP-D4 in C-PCM water, in PySCF, 8 runs (43 to 59 atoms): 284 to 1,258 s each on 16 vCPUs (AMD EPYC, Intel Xeon).", "vibrations with outer waters by B3LYP-D4 in C-PCM water, in PySCF, 12 runs (43 to 59 atoms): 957 to 2,474 s each on 32 vCPUs (AMD EPYC, Intel Xeon).", "def2-TZVPD single points in PySCF, in three functionals in SMD water, 4 runs (55 to 56 atoms): 1,024 to 1,294 s each on 16 vCPUs (AMD EPYC, Intel Xeon).", "def2-TZVPD single points in PySCF, in three functionals in SMD water, 3 runs (43 atoms): 706 to 747 s each on 8 vCPUs (AMD EPYC).", "def2-TZVPD single points in PySCF, in three functionals in SMD water (59 atoms): 729 s on 32 vCPUs (Intel Xeon)."]}